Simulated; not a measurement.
{"formula": "Cu3Si", "space_group": "Pm-3m", "property": "optical response and colour of a metal", "method": {"name": "r²SCAN", "program": "dft", "known_error": "In our tests on 21 metals, its reflectance near 633 nm missed the measured one by 4 percentage points in the median, but by 19 to 28 in copper, TiN and AuAl₂, and in an earlier test by 38 in VN."}, "notes": ["The spectrum is that of independent particles, without local fields or spin–orbit coupling. The free electrons' damping isn't calculated, but taken as 0.1 eV. The transitions between bands are smeared by 0.1 eV, and their lifetimes, which would smooth peaks and dips, are left out.", "A reflectance is a flat surface's at normal incidence, and the colour is that of its mirror reflection in daylight. They and ε are means over polarisations. The film is free-standing and has that mean ε, and the sunlight is AM1.5G. The sphere is far smaller than the wavelength, and a value for a range is a mean over photon energy.", "r²SCAN puts the filled d bands of Cu too high, so any transitions from them begin too low, in a true metal by some tenths of an eV.", "The lowest plasmon is taken as the first energy at which ε₁ rises through zero with an ε₂ under 2, or under 5 if that zero is sharp. The strongest peak of energy loss can lie far higher. Over 8 eV ε₁ often grazes zero, so the plasmon can be many eV wide, and another zero could have counted. Its energy hasn't been tested against measurement."], "caution": "The crystal's structure or ground state is in some doubt; see the notes after the results.", "values": {"unscreened_plasma_energy_of_free_electrons_eV": 8.23, "lowest_plasmon_eV": 19.13, "interband_onset_eV": null, "reflectance_percent": {"450 nm": 52, "550 nm": 78, "633 nm": 81, "650 nm": 80}, "permittivity_at_633_nm": {"ε1": -21, "ε2": 13}, "interband_ε2": {"0.5 eV": 9.9, "0.75 eV": 18, "1 eV": 22, "1.25 eV": 22, "1.5 eV": 23, "2 eV": 10, "3 eV": 6.3, "5 eV": 8.2}, "plasmonic_quality_−ε1/ε2_at_633_nm": 1.6, "colour_CIELAB": {"L*": 90, "a*": -2, "b*": 20, "C*": 20}, "sunlight_absorbed_by_an_opaque_piece_percent": 25, "daylight_through_a_10_nm_film_percent": 38, "absorption_of_a_small_sphere_in_water_um2_per_um3": {"400 to 700 nm": 27, "700 to 1350 nm": 3.0}, "mean_interband_ε2_from_800_to_2500_nm": 20}, "structure": {"cell": {"a": 3.596}, "sites": [["Cu", "3c", 0, 0.5, 0.5], ["Si", "1a", 0, 0, 0]], "relaxed_in": "r²SCAN", "starting_structure": "a calculated one from the Alexandria database"}, "ground_state": {"method": "r²SCAN", "program": "dft", "energy_above_hull_meV_per_atom": 36, "magnetic_order": "none"}, "notes_on_the_results": {"notes": ["The mean ε₁ first rises through zero at 3.26 eV, but with an ε₂ of 7.3 that is too damped to count as a plasmon. The lowest zero that is sharp, or has little loss, is the plasmon at 19.13 eV.", "Up to 8 eV, the mean ε₂ of the transitions between bands has local peaks of 24 at 1.4 eV and 11 at 4.0 eV. It is already over 1 at 0.3 eV, the lowest energy that is looked at, so no onset is given. A clear window, in which it stays under 1 just above the plasmon, is looked for only where the plasmon lies under 5 eV.", "Between 0.5 and 5 eV, a small sphere of it in water absorbs with its most prominent peak at 2.80 eV, where its cross-section for each volume is 50 μm² per μm³ and ε is −3.3 + 6.0i. The sphere's plasmon needs ε₁ near −3.5 and a small ε₂.", "The remaining notes are on the crystal's structure and ground state.", "Another structure of this formula, one built by analogy in space group Pmmn, lies 24 meV per atom below the crystal."]}, "run_times": {"this_property": ["r²SCAN single point with independent-particle optics (4 atoms, 1,372 k-points, 16 empty bands): 61 s on 4 vCPUs (AMD EPYC)."]}}